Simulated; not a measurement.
{"formula": "HgSe", "space_group": "Fm-3m", "property": "phonon-limited electrical resistivity", "method": {"name": "An attempt at harmonic phonons and their coupling to the electrons by linear response in PBEsol, with spin–orbit coupling", "program": "dft", "known_error": "In our tests on 16 heavy metals it gave 0.6 to 1.3 times the measured resistivities, and typically 0.85 times."}, "notes": ["The second relaxation has no spin–orbit coupling.", "It's in PBEsol since we don't run r²SCAN's linear response with spin–orbit coupling.", "The remaining notes are on the crystal's structure and ground state.", "A real form can lie above another if it is made at high pressure or temperature. DFT can also misrank two forms, as r²SCAN puts rutile above anatase, and hcp Co above bcc."], "caution": "The crystal's structure or ground state is in some doubt; see the notes after the results.", "structure": {"cell": {"a": 5.738}, "sites": [["Hg", "4a", 0, 0, 0], ["Se", "4b", 0.5, 0.5, 0.5]], "relaxed_in": "r²SCAN", "starting_structure": "a calculated one from the Materials Project"}, "values": {"resistivity_300K_microohm_cm": null}, "ground_state": {"method": "r²SCAN", "program": "dft", "energy_above_hull_meV_per_atom": 144, "magnetic_order": "none"}, "notes_on_the_results": {"notes": ["No value is given. In PBEsol it has an imaginary harmonic phonon, of 4.9i meV at q = (0.33, 0.33, 0.33) in the reciprocal axes of the cell that is given. The crystal may distort, or be held by its atoms' own motion, or the functional may be wrong. A mode this small can also come from too few k-points. Over the two modes of that frequency, Se has 97% of the atoms' mean square displacement. Of the mean square motion between Se and its nearest neighbours (Hg), 33% is along the bonds and the rest across them. For the linear response, the crystal was first relaxed again in PBEsol, where its volume is 3.5% smaller.", "The remaining notes are on the crystal's structure and ground state.", "The crystal lies 144 meV per atom above another structure of this formula, one from the Materials Project in space group P3_221.", "Another structure of this formula, a measured one (COD 9000047) in space group F-43m, lies 139 meV per atom below the crystal."]}, "run_times": {"this_property": ["PBEsol single point (2 atoms, 6×6×6 k-mesh): 4 s on 4 vCPUs (AMD EPYC).", "PBEsol relaxation, 2 runs (2 atoms, 4 steps): 7 s (12×12×12 k-mesh) and 9 s (17×17×17 k-mesh) on 4 vCPUs (AMD EPYC).", "PBEsol+SOC DFPT electron–phonon coupling with its ground state, Boltzmann resistivity and Eliashberg equations, stopped early after an imaginary phonon (2 atoms, 9×9×9 k-mesh, 3×3×3 q-mesh): 35 s on 16 vCPUs (AMD EPYC).", "Together these used 11 vCPU-minutes."]}}